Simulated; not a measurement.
{"formula": "Gd3(BO3)S3", "space_group": "P-1", "property": "dielectric response", "method": {"name": "r²SCAN finite displacements for the vibrations and the Born charges, by forces and Berry phases, and PBEsol perturbation theory for the electronic permittivity, at 0 K, in its magnetic order", "program": "dft", "known_error": "In our tests on magnetic insulators, nearly all with a U, PBEsol's electronic permittivity on its own structures was typically 17% above the measured one (17 crystals, whose mean errors ran from 5 to 40%), and in CrN, where it stood in as it does here, both permittivities were about 35% above those of one measured film."}, "notes": ["The indices and the reflectance, at normal incidence, hold well below the gap and above the vibrations, and the polarisability is by Clausius and Mossotti's relation. A single permittivity is a mean over directions, and the single index and the reflectance follow from the mean electronic permittivity. The principal indices are listed lowest first, and the birefringence is their spread.", "Tensors have x along a and y in the plane of a and b, and a Born tensor is that of the atom at its site's listed position, with a row for each direction of the field. An element's sites are numbered in the structure's order.", "The listed frequencies are harmonic, at Γ and transverse, with each degenerate set given once. Stability away from Γ wasn't calculated.", "The remaining notes are on the crystal's structure and ground state.", "The gap in r²SCAN is typically 20 to 30% too narrow, by our tests.", "r²SCAN can choose the wrong magnetic order, or give one to a crystal that really has none."], "caution": "Some of these results are doubtful; see the notes after them.", "structure": {"cell": {"a": 3.983, "b": 7.609, "c": 11.186, "alpha": 91.25, "beta": 91.24, "gamma": 90.49}, "sites": [["Gd", "2i", 0.2262, 0.2379, 0.006], ["Gd", "2i", 0.2294, 0.6298, 0.6771], ["Gd", "2i", 0.2639, 0.1397, 0.6477], ["B", "2i", 0.3912, 0.5602, 0.1478], ["O", "2i", 0.2654, 0.6297, 0.0442], ["O", "2i", 0.2776, 0.4014, 0.1882], ["O", "2i", 0.3216, 0.3638, 0.802], ["S", "2i", 0.2367, 0.6264, 0.4176], ["S", "2i", 0.252, 0.9413, 0.8602], ["S", "2i", 0.2533, 0.1158, 0.395]], "relaxed_in": "r²SCAN", "starting_structure": "a measured one from the Crystallography Open Database"}, "values": {"static_permittivity": 16.7, "electronic_permittivity": 6.49, "ionic_permittivity": 10.2, "refractive_index": 2.55, "principal_refractive_indices": [2.499, 2.556, 2.587], "birefringence": 0.088, "reflectance_below_the_gap": 0.19, "electronic_polarisability_Å3_per_formula_unit": 26.2, "static_permittivity_tensor": [[16.7, -0.3, -0.5], [-0.3, 17.7, 0.9], [-0.5, 0.9, 15.6]], "electronic_permittivity_tensor": [[6.56, 0.07, 0.06], [0.07, 6.65, -0.01], [0.06, -0.01, 6.26]], "born_charges_e": [{"site": "Gd1", "mean": 4.08, "tensor": [[4.14, 0, -0.07], [0, 3.88, 0.07], [-0.12, 0.01, 4.24]]}, {"site": "Gd2", "mean": 4.03, "tensor": [[4.11, -0.1, 0.18], [0.02, 4.31, 0.01], [0.21, 0.09, 3.68]]}, {"site": "Gd3", "mean": 3.8, "tensor": [[3.85, 0.11, 0.03], [0.01, 4.0, -0.12], [0.02, -0.24, 3.55]]}, {"site": "B", "mean": 2.38, "tensor": [[1.82, 0.6, 0.65], [0.73, 2.63, -0.9], [0.91, -0.6, 2.68]]}, {"site": "O1", "mean": -2.37, "tensor": [[-2.54, 0.22, -0.41], [0.23, -2.18, 0.83], [-0.52, 0.83, -2.4]]}, {"site": "O2", "mean": -2.37, "tensor": [[-1.85, -0.34, -0.02], [-0.48, -2.69, -0.04], [-0.04, 0, -2.56]]}, {"site": "O3", "mean": -2.27, "tensor": [[-1.85, -0.44, -0.33], [-0.49, -2.28, 0.15], [-0.5, -0.02, -2.69]]}, {"site": "S1", "mean": -2.41, "tensor": [[-2.83, -0.07, -0.09], [-0.1, -2.76, 0.1], [-0.04, -0.04, -1.65]]}, {"site": "S2", "mean": -2.38, "tensor": [[-1.87, -0.06, 0.06], [0.01, -2.24, -0.06], [0.12, -0.1, -3.04]]}, {"site": "S3", "mean": -2.48, "tensor": [[-2.97, 0.07, -0.02], [0.09, -2.68, -0.04], [-0.04, 0.07, -1.81]]}], "infrared_active_frequencies_cm-1": [66, 73, 81, 95, 123, 138, 160, 172, 190, 199, 202, 209, 217, 239, 246, 265, 277, 306, 319, 347, 360, 596, 606, 712, 930, 1230, 1300], "permittivity_that_each_adds": [0.11, 0.11, 0.39, 0.05, 0.54, 0.11, 0.54, 1.19, 1.55, 1.45, 0.9, 0.37, 1.78, 0.28, 0.09, 0.13, 0.02, 0.06, 0.02, 0.13, 0.05, 0.03, 0.02, 0.07, 0.0, 0.1, 0.11], "other_optical_frequencies_cm-1": [66, 70, 81, 85, 91, 106, 118, 130, 164, 177, 202, 209, 218, 232, 235, 244, 252, 262, 269, 274, 301, 321, 357, 388, 598, 614, 723, 932, 1238, 1293], "highest_polar_longitudinal_frequency_cm-1": 1334}, "ground_state": {"method": "r²SCAN", "program": "dft", "energy_above_hull_meV_per_atom": 0, "magnetic_order": "antiferromagnetic", "kind_of_order_is_decided_in_this_method": false}, "notes_on_the_results": {"notes": ["Those differ slightly, which adds to the error of any difference between the runs, and can by itself fail a check.", "Perturbation theory here doesn't take r²SCAN with spin, so the electronic permittivity is PBEsol's, on the same structure. HSE06 gave no electronic permittivity. The response to a field didn't converge with the k-points of our usual mesh, and no finer one was run. So PBEsol stood in for HSE06. In our tests PBEsol+U's value was 8 to 34% above HSE06's in seven magnets, and 81% in one with a narrow gap, so it doesn't compare well with another crystal's in HSE06.", "Of the 10.2 that the ions add to the mean permittivity, 1.78 comes from the vibration at 217 cm⁻¹ (kinetic energy 38% O, 36% S and 21% Gd), 1.55 from that at 190 cm⁻¹ (62% S and 29% Gd) and 1.45 from that at 199 cm⁻¹ (74% S and 20% Gd). The lowest vibration that adds 0.1 or more is at 66 cm⁻¹ (83% Gd and 10% S), and adds 0.11. The polar vibrations' mean frequency, weighted by what each adds and taken over inverse squares, is 165 cm⁻¹.", "The lowest optical vibration's kinetic energy is 83% Gd and 10% S, and the highest one's 74% B and 25% O.", "The structure's symmetry forbids piezoelectricity.", "For comparison, the crystal was relaxed again and calculated wholly in PBEsol. Its volume there is 3.2% smaller. Its gap on the k-mesh is then 1.20 eV. That gives a mean electronic permittivity of 6.58 and a static one of 16.6, with the lowest vibration at 66 cm⁻¹. That relaxation, and any run in PBEsol with phonons or Berry phases, count in this record's times, but not in its values.", "A separate calculation in HSE06, on the structure that is given, and free to go on to a finer k-mesh, gave a mean electronic permittivity of 5.21.", "The remaining notes are on the crystal's structure and ground state.", "The magnetic order is undecided, since the lowest states are too close to rank with confidence.", "The gap depends on the order: in r²SCAN and on the same k-points, another state, with a net moment of 7.0 μB per formula unit, has a gap that is 0.21 eV narrower."]}, "run_times": {"this_property": ["r²SCAN finite-difference Γ-point phonons with their ground state (20 atoms, 48 k-points, spin-polarised): 37 min on 16 vCPUs (AMD EPYC).", "r²SCAN single point with Berry-phase polarisation, 61 runs (20 atoms, 96 k-points, spin-polarised): 36 to 82 s each on 16 vCPUs (AMD EPYC), summing to 47 min.", "HSE06 single point (20 atoms, 16 k-points, spin-polarised): 70 s on 16 vCPUs (AMD EPYC).", "HSE06 DFPT permittivity and Born charges with their ground state (20 atoms, 16 k-points, spin-polarised): 26 min on 32 vCPUs (AMD EPYC).", "PBEsol single point (20 atoms, 30 k-points, spin-polarised): 33 s on 4 vCPUs (AMD EPYC).", "PBEsol single point, 2 runs (20 atoms, 120 k-points, spin-polarised): 25 to 37 s each on 16 vCPUs (AMD EPYC).", "PBEsol single point with band energies, 4 runs (20 atoms, 120 k-points, spin-polarised): from 47 s (bands at 53 k-points) to 78 s (bands at 131 k-points) on 16 vCPUs (AMD EPYC), summing to 4.0 min.", "PBEsol DFPT permittivity and Born charges with their ground state (20 atoms, 16 k-points, spin-polarised): 2.6 min on 16 vCPUs (AMD EPYC).", "PBEsol DFPT permittivity and Born charges with their ground state (20 atoms, 64 k-points, further k-points of its own for the field's response, spin-polarised): 2.9 min on 16 vCPUs (AMD EPYC).", "PBEsol relaxation (20 atoms, 30 k-points, spin-polarised, 7 steps): 25 s on 16 vCPUs (AMD EPYC).", "PBEsol DFPT Γ-point phonons, permittivity and Born charges with their ground state (20 atoms, 64 k-points, further k-points of its own for the field's response, spin-polarised): 7.7 min on 16 vCPUs (AMD EPYC).", "Together these used 42 vCPU-hours."]}}